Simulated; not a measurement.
{"formula": "Mg3CdTe4", "space_group": "P-43m", "property": "barrier to an atom's migration", "of": {"atom": "Te", "mechanism": "interstitial", "path": "the easiest"}, "method": {"name": "r²SCAN+rVV10 in a supercell, on paths from nudged elastic bands in the learned potential PET-MAD", "program": "The DFT code, with UPET 0.3.1 and ASE 3.30 for the paths", "known_error": "For insulators' own interstitials we have compared only four barriers with measurements, and plain r²SCAN was 0.2 to 0.4 eV too low for F in three fluorites, and 0.06 for Ag in AgBr."}, "notes": ["The barrier is the least energy, above the lowest form of one isolated interstitial, at which the hops that were found join into an endless path. The energy to make the interstitial, its binding to other defects, and zero-point motion are left out.", "The supercell has 64 atoms and repeats every 12.9 Å, with the crystal's lattice held. The supercell is neutral, but its interstitial may pass charge to the crystal's bands, and a real one may be charged.", "The potential's own values, the hops' lengths, the neighbours at the saddle and the size corrections come from structures that the learned potential PET-MAD relaxed and DFT didn't. The potential was trained on r²SCAN.", "Each energy has its own size correction, for the strain between the defect and its periodic copies, which the potential finds in a cell of 256 atoms.", "For such a defect a potential can be much farther from DFT than for a simple ion in a salt.", "Fixed settings of the search for hops, unless a run says otherwise: BFGS relaxes the defect's forms to 0.015 eV/Å or for 150 steps, whichever comes first. A band starts with 5 to 9 images between its ends, and has springs of 1 eV/Å² and the improved tangent. FIRE moves it to 0.3 eV/Å or for 25 steps, and then, with its top image climbing and looser limits for the others, to 0.04 eV/Å or for 80 steps. A band that passes a resting place is split there. A top image that hasn't settled is then moved on its own, by BFGS. A hop is given up if its ends relax to other places, if over 0.12 eV/Å is left on its top image, or if an atom jumps over 2.2 Å between images. In a larger cell BFGS relaxes each form and saddle to 0.01 eV/Å or for 110 steps, with a saddle kept from moving along its band. Any band still running 120 minutes into the search is stopped, and so is any relaxation at 180 minutes.", "Fixed settings of DFT's correction of a hop: it takes up to 10 quasi-Newton steps, which start from the potential's force constants and move no atom over 0.2 Å. They end once the next is predicted to change the energy by under 0.02 eV, or 0.06 after the last that is allowed, and that change is added. A saddle whose first forces reach 0.15 eV/Å (rms) is also tested by a step off it, if any step is left.", "The values leave out spin–orbit coupling.", "The remaining notes are on the crystal's structure and ground state.", "The gap in r²SCAN+rVV10 is typically 20 to 30% too narrow, by our tests.", "With spin–orbit coupling a gap in r²SCAN+rVV10 is usually too narrow, so it needn't be nearer the real one than the gap without."], "caution": "Some of these results are doubtful; see the notes after them.", "values": {"barrier_eV": 0.33, "path_crosses_the_crystal": "along ⟨110⟩, or along a like direction in a separate row", "hops_calculated_in_DFT": [{"between": "form A and form A", "atoms_move_by_Å": [1.83, 1.42, 1.42], "saddle_above_the_lowest_form_eV": 0.19}, {"between": "form A and form A", "atoms_move_by_Å": [1.74, 1.44, 1.44], "saddle_above_the_lowest_form_eV": 0.33}, {"between": "form B and form B", "atoms_move_by_Å": [1.75, 1.43, 1.43], "saddle_above_the_lowest_form_eV": 0.36}], "energy_above_the_lowest_form_eV": {"form A": 0.0, "form B": 0.08}, "neighbours_of_the_atom_that_moves_farthest": {"at_the_limiting_saddle": "1 Mg at 2.61 Å and 2 Te at 2.95 Å", "nearest_other_atom_there": "Mg at 3.45 Å", "nearest_Mg_there_had_they_not_moved": "1.90 Å"}, "size_correction_in_the_barrier_eV": -0.02, "by_the_learned_potential_alone": {"barrier_eV": 0.44, "energies_along_the_limiting_hop_without_size_correction_eV": [0.0, 0.13, 0.37, 0.46, 0.36, 0.11, 0.0], "limiting_hop_bows_by_Å": 0.0}}, "structure": {"cell": {"a": 6.458}, "sites": [["Mg", "3c", 0, 0.5, 0.5], ["Cd", "1a", 0, 0, 0], ["Te", "4e", 0.253, 0.253, 0.253]], "relaxed_in": "r²SCAN+rVV10", "starting_structure": "an ordered model of a disordered alloy, made by putting other elements into a structure from the Materials Project or the Crystallography Open Database and relaxing it with the learned potential PET-OMat"}, "ground_state": {"method": "r²SCAN+rVV10", "program": "dft", "energy_above_hull_meV_per_atom": 2, "magnetic_order": "none"}, "notes_on_the_results": {"notes": ["As the potential relaxes it, without DFT, the interstitial can rest in several forms. Form A is a pair of Te atoms 2.78 Å apart, in place of one on a site of Te. Form B, which is 0.10 eV higher, is a pair of Te atoms 2.79 Å apart, in place of one on a site of Te.", "For the lowest interstitial, the limiting saddle, the other form and the other saddles, DFT's energy is that of a structure which the potential relaxed and DFT didn't, since DFT's forces on it were already small.", "The interstitial and the saddle were both started with a spin, and ended with none.", "On the potential's interstitial and saddle, r²SCAN+rVV10 found forces of 0.04 eV/Å (rms), so small that the energy to be gained by relaxing was only estimated.", "Joining hops into one network in all three directions takes 0.34 eV, by a calculation that rests partly on structures which only the potential relaxed.", "In the supercell the potential has 0.46 eV for the saddle that limits its own easiest path, and on the same structures, with no atom moved, a second potential, PET-OMat, has 0.36 eV.", "The search follows a limited number of forms and hops, and can miss a lower path. Of 22 candidate hops, 16 were followed to a saddle, and 8 of those proved to be several hops in a row."]}, "run_times": {"this_property": ["The learned potential PET-MAD, relaxations and nudged elastic bands for an interstitial's hops (65 atoms, at least 16 paths, minima and saddles relaxed again with 257 atoms): 23 min on 16 vCPUs (AMD EPYC).", "The learned potential PET-MAD, finite-difference Hessian to precondition DFT's steps, 5 runs (65 atoms): 40 to 52 s each on 4 vCPUs (AMD EPYC), summing to 3.9 min.", "r²SCAN+rVV10 single point, 5 runs (65 atoms, 1 k-point, spin-polarised): 26 to 37 s each on 16 vCPUs (AMD EPYC), summing to 2.6 min.", "Together these used 7.2 vCPU-hours."]}}